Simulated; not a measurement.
{"formula": "Cs3ScPo3", "space_group": "C2/m", "property": "orbital make-up of the electronic states", "method": {"name": "r²SCAN+rVV10, with Löwdin's projections of the states", "program": "our DFT code", "known_error": "In our tests on 61 crystals, our DFT code and VASP agreed within 0.05 eV on a centre and 1 point on a share nine times in ten, but another choice of orbitals often changes a share by 10 to 60% of itself, and typically moves a centre by 0.1 eV, or by 0.3 for an early metal's d and 0.7 for a metal's p."}, "notes": ["Our DFT code projects the states on free atoms' orbitals, made orthogonal by Löwdin's method, and our own script averages over energy, so counts and shares are approximate.", "A shell's centre is the mean energy of the middle 80% of its filled states, over all its element's atoms, and its marks are the means around their 10% and 90% points. Its count includes its share of the bonds, so a formally empty shell has one too.", "Energies are from the valence-band top, and states are counted down to −17 eV. A shell may have gaps between its marks, so its centre is a mean and needn't be a level. Weight in a distant band can pull a mark far out, and the centre too.", "The shares of the highest filled and the lowest empty state are means over any states that are degenerate with them. Those within 0.3 eV can differ, since a flatter band nearby can outweigh that state.", "The rest of the states lies in shells that aren't named, such as most elements' outer s, or in no orbital, as between the atoms. Most metals' empty p shells aren't projected on, so their neighbours' counts and shares take in part of that weight.", "The empty d shell of Cs isn't projected on, so the other atoms' shares take in part of that weight.", "The d shell of Sc is wide enough to take in part of the neighbours' states, so its weight in the filled states can be too high.", "These states are calculated without spin–orbit coupling, which would split Cs 5p and Po 6p.", "The remaining notes are on the crystal's structure and ground state.", "Nearly all the compounds of Po from which the hull is built are copies of like elements' compounds, so a missing competing phase is likelier than usual.", "Without spin–orbit coupling, the gap in r²SCAN+rVV10 of a compound of Pb, Bi or Po can be far wider than the real one, as it is in PbTe and Bi₂Te₃.", "With spin–orbit coupling a gap in r²SCAN+rVV10 is usually too narrow, so it needn't be nearer the real one than the gap without."], "structure": {"cell": {"a": 10.311, "b": 14.992, "c": 9.547, "beta": 102.89}, "sites": [["Cs", "4g", 0, 0.1662, 0], ["Cs", "4h", 0, 0.2628, 0.5], ["Cs", "4i", 0.3899, 0, 0.1364], ["Sc", "4i", 0.1616, 0, 0.6492], ["Po", "4i", 0.1178, 0, 0.3384], ["Po", "8j", 0.2086, 0.3473, 0.2168]], "relaxed_in": "r²SCAN+rVV10", "starting_structure": "a guess, made by putting other elements into another crystal's structure, with its cell estimated from like compounds, by learned potentials and a fit to DFT's volumes"}, "values": {"filled_shells": {"Cs 5p": {"electrons_per_atom": 6.0, "centre_eV": -8.56, "lower_mark_eV": -8.9, "upper_mark_eV": -8.4}, "Sc 3d": {"electrons_per_atom": 1.7, "centre_eV": -0.96, "lower_mark_eV": -4.5, "upper_mark_eV": -0.5}, "Po 6p": {"electrons_per_atom": 5.0, "centre_eV": -0.91, "lower_mark_eV": -1.9, "upper_mark_eV": -0.2}}, "shares_within_0.3_eV_of_the_valence_band_top_percent": {"Po 6p": 94, "Sc 3d": 2, "the rest": 4}, "shares_within_0.3_eV_of_the_conduction_band_bottom_percent": {"Sc 3d": 82, "Po 6p": 2, "the rest": 16}, "shares_of_the_highest_filled_state_percent": {"Po 6p": 96, "Sc 3d": 2, "the rest": 2}, "shares_of_the_lowest_empty_state_percent": {"Sc 3d": 76, "Po 6p": 2, "the rest": 23}}, "ground_state": {"method": "r²SCAN+rVV10", "program": "our DFT code", "energy_above_hull_meV_per_atom": 0, "magnetic_order": "none"}, "notes_on_the_results": {"notes": ["The highest energy at which Cs 5p holds most of the states is −8.34 eV, and the next band begins 5.90 eV above that."]}, "run_times": {"this_property": ["Our DFT code, r²SCAN+rVV10 single point with density of states (14 atoms, 3×3×3 k-mesh, 294-point k-mesh for the density of states): 2.2 min on 16 vCPUs (Intel Xeon)."]}}